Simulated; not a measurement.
{"formula": "CsPuMo2O8", "space_group": "P-3m1", "property": "relaxed structure and formation energy", "method": {"name": "r²SCAN+U (U = 1 eV on Pu and 2.7 eV on Mo)", "program": "dft", "known_error": "On 18 oxides and halides of Np and Pu in our tests, each left out of the fit of its elements' energies, it missed measured formation enthalpies by 0.04 eV per atom on average, but, partly against estimated enthalpies, it put some halides 0.05 to 0.27 too low."}, "notes": ["A learned potential took the relaxation's first steps, and DFT finished it. No distortion of lower symmetry was looked for, except any that an order of spins or orbitals brings, so the crystal may be unstable against one.", "The values with spin–orbit coupling rest on a further run, with no atom moved and the spins started along c. All the others leave it out.", "The hull is built from a list of measured and predicted phases of these elements, in the same method. Most of those were relaxed by a learned potential and then loosely by DFT, which in a few left the potential's cell as it was.", "The energies of the metals with a U, and of O₂, F₂ and Cl₂, each have a shift that is fitted to measured formation enthalpies.", "The density takes Pu's mass number as 244.", "A label such as O1 counts that element's sites, in the structure's order.", "The formation energy is relative to bcc Cs, Pu's fitted energy, Mo's fitted energy and O₂'s fitted energy.", "Our list of phases has no other structure of this formula, so none was compared.", "The moments on plutonium are the spins alone, without the orbital moment, which opposes the spin and is usually as large or larger. The real moments on plutonium, and their order, may be quite different, or they may vanish. With five 5f electrons plutonium's real moment is about 1 μB at most, and with six it is zero, so a larger spin here doesn't mean a larger real moment.", "Plutonium has no stable isotope, so this crystal is radioactive.", "The formation energy isn't corrected for spin–orbit coupling.", "In our tests on NpO₂ and PuO₂, the gap in r²SCAN+U was 0.9 to 1.4 eV too narrow (against the measured gaps in McCleskey et al., J. Appl. Phys. 113, 013515, 2013).", "With spin–orbit coupling a gap in r²SCAN+U is usually too narrow, so it needn't be nearer the real one than the gap without.", "r²SCAN+U can choose the wrong magnetic order, or give one to a crystal that really has none."], "caution": "Some of these results are doubtful; see the notes after them.", "values": {"formation_energy_eV_per_atom": -2.432, "energy_above_hull_meV_per_atom": 37, "band_gap_eV": 1.57, "gap_is_direct": false, "least_direct_gap_eV": 1.6, "density_g_per_cm3": 4.37, "volume_Å3_per_atom": 22.08, "magnetic_order": "ferromagnetic", "kind_of_order_is_decided_in_this_method": false, "net_moment_μB_per_formula_unit": 5.0, "band_gap_with_spin_orbit_eV": 1.2, "dimensions_of_bonding": 3, "is_polar": false, "nearest_neighbours_Å": {"Mo–O": 1.72, "Pu–O": 2.34, "Cs–O": 3.25}, "neighbours": {"Cs": "12 O (6 at 3.25 and 6 at 3.51 Å)", "Pu": "6 O at 2.34 Å [PuO₆ octahedron, angles 84 to 96°]", "Mo": "4 O (1 at 1.72 and 3 at 1.78 Å) [MoO₄ tetrahedron]", "O1": "1 Mo at 1.72 Å and 3 Cs at 3.51 Å", "O2": "1 Mo at 1.78 Å, 1 Pu at 2.34 Å and 1 Cs at 3.25 Å"}, "lowest_mixture_of_other_formulas": [{"formula": "Cs2Mo3O10", "space_group": "C2/c", "share_of_atoms": 0.625, "formation_energy_eV_per_atom": -2.094, "structure_is_from": "the Materials Project"}, {"formula": "PuO2", "space_group": "Fm-3m", "share_of_atoms": 0.25, "formation_energy_eV_per_atom": -3.613, "structure_is_from": "the Materials Project"}, {"formula": "MoO2", "space_group": "P4_2/mnm", "share_of_atoms": 0.125, "formation_energy_eV_per_atom": -2.052, "structure_is_from": "the Materials Project"}], "energy_above_that_mixture_meV_per_atom": 37}, "structure": {"cell": {"a": 6.049, "c": 8.363}, "sites": [["Cs", "1a", 0, 0, 0], ["Pu", "1b", 0, 0, 0.5], ["Mo", "2d", "1/3", "2/3", 0.2532], ["O", "2d", "1/3", "2/3", 0.0472], ["O", "6i", 0.1723, 0.8277, 0.3226]], "relaxed_in": "r²SCAN+U (U = 1 eV on Pu and 2.7 eV on Mo)", "before_relaxation": {"source": "a calculated one from the Alexandria database", "space_group": "P-3m1", "cell": {"a": 6.122, "c": 8.492}, "sites": [["Cs", "1a", 0, 0, 0], ["Pu", "1b", 0, 0, 0.5], ["Mo", "2d", "1/3", "2/3", 0.2655], ["O", "2d", "1/3", "2/3", 0.059], ["O", "6i", 0.1706, 0.8294, 0.3341]]}}, "notes_on_the_results": {"notes": ["Through its 6 O, Pu shares corners with 6 Mo. Through its 4 O, Mo shares corners with 3 Pu. That count leaves out Cs.", "The magnetic order is undecided, since the lowest states are too close to rank with confidence.", "An order of the f orbitals strains the crystal by up to 0.3% and shifts atoms by up to 0.01 Å, which is averaged out in the structure that is given.", "Occupations of the f and d shells' natural orbitals, out of 1 for each spin, with U = 2.7 eV on Mo and 1 eV on Pu: Pu, majority 1.00, 0.98 × 3, 0.97, 0.07, 0.06 and minority 0.05 × 2, 0.04, 0.02 × 2, 0.01, 0.00; Mo, majority 0.41 × 3, 0.39 × 2 and minority 0.40 × 3, 0.38 × 2. These 5f orbitals are found without spin–orbit coupling, which would mix them, so the real states are combinations of them.", "The electrons with a U may settle in several states, and this is the lowest that a search found in this cell. The orbitals with a U have less symmetry than the starting structure, and the atoms were free to follow.", "The band gap is indirect, from M to Γ. Both edges of the gap belong to the majority spin. The least direct gap within one spin lies at Γ."]}, "run_times": {"relaxation_and_ground_state": ["The learned potential PET-OMat, first guess at the structure, which DFT may not use (12 atoms): 7 s on 4 vCPUs (AMD EPYC).", "r²SCAN+U single point, 12 runs (spin-polarised): from 23 s (12 atoms, 18 k-points, light settings) to 1.7 min (12 atoms, 36 k-points) on 4 vCPUs (Intel Xeon), summing to 11 min.", "r²SCAN+U single point, 6 runs (spin-polarised): from 20 s (24 atoms, 25 k-points, light settings) to 4.2 min (48 atoms, 36 k-points) on 16 vCPUs, summing to 7.7 min.", "r²SCAN+U search for the lowest filling of the orbitals, 3 runs (12 atoms, spin-polarised, light settings): from 40 s to 5.2 min (both of those: 16 k-points) on 4 vCPUs (Intel Xeon), summing to 11 min.", "r²SCAN+U relaxation (12 atoms, 36 k-points, spin-polarised, 6 steps): 3.4 min on 4 vCPUs (Intel Xeon).", "r²SCAN+U relaxation, 4 runs (spin-polarised): from 30 s (12 atoms, 144 k-points, 2 steps) to 3.2 min (24 atoms, 72 k-points, 2 steps) on 16 vCPUs, summing to 6.2 min.", "r²SCAN+U single point with band energies, 2 runs (12 atoms, 144 k-points, spin-polarised): 49 s (bands at 10 k-points) and 54 s (bands at 77 k-points) on 16 vCPUs (Intel Xeon).", "r²SCAN+U single point with band energies (12 atoms, 24 k-points, bands at 14 k-points, spin-polarised): 86 s on 4 vCPUs (Intel Xeon).", "r²SCAN+U+SOC single point with band energies, 2 runs (12 atoms, 24 k-points): 2.7 min (bands at 14 k-points) and 8.1 min (with a search for the band edges over many further k-points) on 16 vCPUs (Intel Xeon).", "Together these used 8.8 vCPU-hours."]}}